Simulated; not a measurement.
{"formula": "Ag2BeGeSe4", "space_group": "I-4", "property": "point defect", "of": {"defect": "Se vacancy"}, "method": {"name": "HSE06 supercell at one k-point, with the atoms held where r²SCAN left them after a search in PBEsol, and corrected for its size", "program": "VASP 6.6.1, with our DFT code for the band gap and the permittivities, our DFT code for the step to the valence-band top, and pydefect 0.10.1 for the correction", "known_error": "Seven anion vacancies' levels were 0.5 eV from measured ones on average. Any check of this hybrid's levels against measurement, here or in the notes, used r²SCAN's step from the supercell's highest filled level to the valence-band top. None was repeated with the hybrid's own step, which is used here. That step is calculated in our DFT code, and is taken to be the same in VASP."}, "notes": ["Charges from +2 to −2 were calculated, in a supercell of 48 atoms whose images lie 10.7 Å apart. There, at one mean-value k-point, away from Γ, VASP relaxed 13 defect structures with PBEsol, and then, with r²SCAN, the best at each charge that the defect held. A relaxation stops, often at its first step in the second functional, once it is predicted to gain under 4 meV more in the first or 8 meV in the second, and that gain is counted. One that runs out of steps may have up to 50 meV left. The size correction (after Kumagai and Oba) uses a static permittivity of 10.4 to 10.8 by axis.", "Only the nearest neighbours are listed, so longer bonds may be left out.", "The remaining notes are on the crystal's structure and ground state.", "r²SCAN puts Cu's and Ag's filled d levels too high, so such a compound's gap is typically 0.6 to 1.1 eV too narrow, and can close."], "caution": "Some of these results are doubtful; see the notes after them.", "values": {"host_band_gap_eV": 1.69, "stable_charges": [2, 1, 0, -2], "transition_levels": [{"charges": "+2/+1", "above_valence_band_eV": 0.27, "below_conduction_band_eV": 1.43}, {"charges": "+1/0", "above_valence_band_eV": 0.34, "below_conduction_band_eV": 1.36}, {"charges": "0/-2", "above_valence_band_eV": null, "below_conduction_band_eV": null}]}, "structure": {"cell": {"a": 5.937, "c": 10.444}, "sites": [["Ag", "2a", 0, 0, 0], ["Ag", "2c", 0, 0.5, 0.25], ["Be", "2b", 0, 0, 0.5], ["Ge", "2d", 0, 0.5, 0.75], ["Se", "8g", 0.2022, 0.2414, 0.6183]], "relaxed_in": "r²SCAN", "starting_structure": "a calculated one from the Alexandria database"}, "ground_state": {"method": "r²SCAN", "program": "our DFT code", "energy_above_hull_meV_per_atom": 8, "magnetic_order": "none"}, "notes_on_the_results": {"notes": ["VASP then ran HSE06 on five of the defect's structures and on the perfect cell, with the atoms held. Those are the states that were stable in r²SCAN or might become so, and the hybrid hasn't tested any other charge. The valence-band top is the perfect cell's highest level, moved by HSE06's own step from its k-point to the true top, and the gap of 1.7 eV is HSE06's by our DFT code. The step from the perfect cell's highest filled level to the valence-band top is 0.22 eV, by two HSE06 runs in our DFT code on r²SCAN's structures: the perfect supercell at its one k-point, and the crystal's own cell on a k-mesh. Having only one k-point shifts that level, usually downwards through the exact exchange, and counting the step from it cancels that error.", "As the Fermi level rises through the gap, the defect's charge goes from +2 to +1, then 0, then −2. (+2/+1) lies 0.27 eV above the valence-band top and 1.43 eV below the conduction-band bottom. (+1/0) lies 0.34 eV above the valence-band top and 1.36 eV below the conduction-band bottom.", "At a charge of +2, its nearest Be (at first 2.24 Å away) moves about 0.75 Å outwards, its nearest Ge (at first 2.39 Å away) moves about 0.95 Å outwards, and its 2 nearest Ag (at first 2.65 Å away) move about 0.65 Å outwards. At a charge of +1, with one unpaired electron and 59% of the atoms' spin on one Ge and two Se, its nearest Be (at first 2.24 Å away) moves about 0.7 Å outwards, its nearest Ge (at first 2.39 Å away) moves about 0.15 Å inwards, and its 2 nearest Ag (at first 2.65 Å away) move about 0.6 Å outwards. At a charge of 0, its nearest Be (at first 2.24 Å away) moves about 0.65 Å outwards, its nearest Ge (at first 2.39 Å away) moves about 0.5 Å inwards, and its 2 nearest Ag (at first 2.65 Å away) move about 0.55 Å outwards. At a charge of −2, one Ag atom nearby moves 1.4 Å towards the site, and then has 1 Ge at 2.56 Å, 2 Se at 2.60 to 2.91 Å and 1 Ag at 2.95 Å.", "That near the valence-band top, and at so high a charge, (+2/+1) may not lie in the gap at all, given the error of the correction for the cell's size. That near the conduction-band bottom, and at so high a charge, (0/−2) may not lie in the gap at all, given the error of the correction for the cell's size.", "The charge +1 is stable by only 0.04 eV, which is within this method's error, so it may not be stable at all.", "At one or more charges, the potentials at the distant atoms, on which the correction for the supercell's size is aligned, disagree among themselves. So that correction is unusually uncertain there, and the values that it's likeliest to spoil aren't given."]}, "run_times": {"this_property": ["Our DFT code, r²SCAN single point (8 atoms, 4×4×4 k-mesh): 5 s on 4 vCPUs (AMD EPYC 9R45).", "Our DFT code, HSE06 single point with band energies (8 atoms, 75 k-points, bands at 3 k-points): 54 s on 16 vCPUs (AMD EPYC).", "Our DFT code, r²SCAN single point with band energies (8 atoms, 5×5×5 k-mesh, bands at 4 k-points): 14 s on 4 vCPUs (AMD EPYC).", "Our DFT code, r²SCAN DFPT Γ-point phonons, permittivity and Born charges with their ground state (8 atoms, 128 k-points, 432-point k-mesh for the density and further k-points of its own for the field's response): 1.7 min on 16 vCPUs (Intel Xeon).", "pydefect, finite-size charge corrections, 18 runs: 2 to 3 s each on 4 vCPUs (AMD EPYC), summing to 42 s.", "Our DFT code, HSE06 single point of the perfect supercell for the step to the valence-band top (48 atoms, 1 k-point): 12 s on 16 vCPUs (Intel Xeon).", "Our DFT code, HSE06 single point with band edges for the step to the valence-band top (8 atoms, 125 k-points): 14 s on 16 vCPUs (Intel Xeon).", "Its runs, timed or not, include those on the perfect crystal, and the semilocal search for the defect's structures."]}}